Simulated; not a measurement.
{"property": "XPS core-level shifts at a defect", "host": "bixbyite In₂O₃", "formula": "In2O3", "space_group": "Ia-3", "defect": "N on a site of O next to Ti on a site of In", "symbol": "N_O–Ti_In(0)", "charge": 0, "series": ["Core-level shifts of N in bixbyite In₂O₃", "Core-level shifts of Ti in bixbyite In₂O₃", "Core-level shifts of the host's atoms around a guest on a site of O next to Ti on a site of In in bixbyite In₂O₃"], "method": "Every value is calculated by DFT, and not measured, in the plane-wave PAW program VASP 6.6.1. The cell has 160 sites, on a lattice from r²SCAN in our DFT code, with one mean-value k-point, a cutoff of 410 eV and the PAW files In_d, N, O and Ti_sv. The start is the lowest state of this charge in an earlier search of many sites, shapes and spins, in r²SCAN and HSE06. Its relaxation is in the meta-GGA r²SCAN, as a closed shell. That state's bonds, charges and core levels are used to choose at most three atoms, within 5.5 Å of the defect. On that structure, r²SCAN, the screened hybrid HSE06 and the GGA PBEsol give each one's binding energy as the difference of two total energies (ΔSCF), without and with a whole core hole. Its electron leaves the cell, the valence electrons relax, and the atoms and the other core electrons are held. The hole has no spin, and there is no spin–orbit coupling. Such an energy holds a constant of the PAW file, so only its shift is given, from a reference in the same supercell. Our own code aligns each cell with the perfect one by its far atoms' core levels, and takes out the potential of a charged defect's images, as Kumagai and Oba's point charges (Phys. Rev. B 89, 195205) in the crystal's calculated static permittivity. Bader charges are from critic2, with the smooth valence density summed in the whole density's basins, so they can differ from all-electron ones. The warm-ups start from neutral atoms' density, which in a charged cell draws a harmless warning from VASP's mixer (BRMIX).", "definitions": "A positive shift is to a higher binding energy. It's that between two peaks of one sample, with one Fermi level, in the limit of few defects. A defect that moves the Fermi level also moves all the peaks together, which isn't counted. A charged defect's own potential is counted, with no screening by free carriers or by a nearby defect of the other sign. The initial-state part is from the Kohn–Sham core level in the ground state, and the screening part is the rest, which is negative where the electrons screen the hole better than at the reference. The final state is the one that an SCF with a closed shell reached, and there are no satellites, widths or intensities. Few atoms lie beside a dilute defect, so a shift doesn't show that its peak could be seen. A small v is a vacancy.", "lab_check": "This method missed its lab check, whose mark was a mean miss of 25%. On 36 shifts of a host's atom with one or two known bonds changed, r²SCAN's mean miss was 0.63 eV, or 56% of the measured shifts' mean size (59% in HSE06 and 52% in PBEsol). Of the 34 that were measured at 0.3 eV or more, it gave 33 the right sign and 1 almost no shift, but it gave the smaller shift of Si–H in silicon the wrong sign. All are lines of O, C, Si, Ge or As, so no metal's line was checked, and none was measured at a lone defect in a bulk crystal. They are of the same bond at a surface, at an interface or in a film, where its strain, screening and charge differ. Our shift was too large in 13 of the 14 where our defect was charged (mostly O–H), and too small in 15 of the 22 where it was neutral. On 6 shifts between two forms of a guest, mostly in heavily doped or implanted samples, r²SCAN's mean miss was 2.55 eV (89%), with every sign right. Most of that miss is from two shifts in SiO₂ between forms of opposite charge, which it made about 2.5 times too large.", "known_error": "In our tests in r²SCAN, a cell about twice as large moved 35 shifts at 16 charged defects by a mean 0.02 eV (1.5% of their mean size) and at most 0.08, and 12 shifts at 6 neutral ones by a mean 0.04 eV (6%) and at most 0.15, at a deep defect in silicon. A cutoff of 600 eV with harder PAW files for the light elements moved 20 shifts by a mean 0.01 eV (0.7%). Like atoms' core levels in the perfect cells differ by up to 0.04 eV, and mostly by under 0.01, so a shift of under 0.1 eV means little. Searching 61 defects again, with three times the random moves, found a lower state at 7 of their 183 stable charges (4%).", "lines": [{"line": "N 1s", "atom": "N1", "which": "the defect's own N", "neighbours_in_r²SCAN": "1 Ti at 1.86 Å and 3 In at 2.22 to 2.25 Å", "Bader_charge_in_r²SCAN_e": -1.47, "against": "the line of N_O(-1) in the same crystal", "shift_eV": {"r²SCAN": 0.64, "HSE06": 0.66, "PBEsol": 0.55}, "agreement_between_methods": "The three methods agree on the sign. They span 0.11 eV, or 18% of their mean size.", "parts_in_r²SCAN_eV": {"initial_state": 0.6, "screening": 0.04}, "alignment_and_images_included_in_r²SCAN_eV": 0.24, "reference_sites_in_r²SCAN": [{"neighbours": "4 In at 2.09 to 2.16 Å", "Bader_charge_e": -1.5}]}, {"line": "Ti 2p", "atom": "Ti2", "which": "the defect's own Ti", "neighbours_in_r²SCAN": "1 N at 1.86 Å and 5 O at 2.00 to 2.32 Å", "Bader_charge_in_r²SCAN_e": 2.22, "against": "the line of Ti_In(+1) in the same crystal", "shift_eV": {"r²SCAN": -1.16, "HSE06": -1.29, "PBEsol": -1.06}, "agreement_between_methods": "The three methods agree on the sign. They span 0.23 eV, or 20% of their mean size.", "parts_in_r²SCAN_eV": {"initial_state": -1.1, "screening": -0.06}, "alignment_and_images_included_in_r²SCAN_eV": -0.28, "reference_sites_in_r²SCAN": [{"neighbours": "6 O at 1.94 to 2.16 Å", "Bader_charge_e": 2.31}]}, {"line": "In 3d", "atom": "In8", "which": "the In whose bonds the defect changes most, or one of several such, which is on or near a site of its own, 2.2 Å from the nearest part of the defect", "neighbours_in_r²SCAN": "5 O at 2.14 to 2.24 Å and 1 N at 2.24 Å", "Bader_charge_in_r²SCAN_e": 1.89, "against": "the line of In on the same kind of site in the perfect crystal", "shift_eV": {"r²SCAN": -0.23, "HSE06": -0.24, "PBEsol": -0.2}, "shift_from_the_mean_line_of_all_its_sites_eV": {"r²SCAN": -0.21, "HSE06": -0.22, "PBEsol": -0.19}, "agreement_between_methods": "The three methods agree on the sign. They span 0.04 eV, or 18% of their mean size.", "parts_in_r²SCAN_eV": {"initial_state": -0.12, "screening": -0.11}, "alignment_and_images_included_in_r²SCAN_eV": -0.04, "reference_sites_in_r²SCAN": [{"share": 0.25, "neighbours": "6 O at 2.18 Å", "Bader_charge_e": 1.94, "shift_from_the_mean_eV": -0.04}, {"is_this_atom's": true, "share": 0.75, "neighbours": "6 O at 2.13 to 2.23 Å", "Bader_charge_e": 1.93, "shift_from_the_mean_eV": 0.01}]}], "structure_in_r²SCAN": {"shape": "One N lies on a 4-fold site of O, with 1 Ti at 1.86 Å, 3 In at 2.22 to 2.25 Å and 2 O at 2.74 to 2.75 Å. One Ti lies on a 6-fold site of In, with 1 N at 1.86 Å and 5 O at 2.00 to 2.32 Å. Those two atoms are 1.86 Å apart. The site of In that holds Ti is of kind 2 of 2, which has 6 O at 2.13 to 2.23 Å in the perfect crystal.", "largest_force_eV_per_Å": 0.04, "triplet_above_the_closed_shell_at_this_structure_and_k_point_eV": 1.97, "nearest_and_most_shifted_atoms": {"columns": "atom, x, y and z (Å from the defect's middle), Bader charge (e), and initial-state shift (eV; In 3d, N 1s, O 1s and Ti 2p) from its own site in the perfect crystal, or for one of the defect's own atoms from its reference", "rows": ["N1 0.418 0.478 0.679 -1.47 +0.60", "Ti2 -0.418 -0.478 -0.679 +2.22 -1.10", "O3 -1.376 -1.591 0.675 -1.28 +0.04", "O4 -1.705 0.886 -1.402 -1.28 +0.11", "O5 0.773 -1.957 -1.395 -1.28 +0.08", "O6 0.899 0.619 -2.027 -1.30 -0.20", "In7 -0.479 1.954 2.076 +1.89 -0.08", "In8 2.027 -0.195 2.079 +1.89 -0.12", "In9 1.696 1.969 -0.422 +1.89 -0.09", "O10 -1.876 -1.728 -1.974 -1.29 -0.25", "O11 3.278 1.040 0.690 -1.28 -0.10", "O12 0.948 3.349 1.153 -1.29 -0.10", "O13 0.861 1.029 3.554 -1.29 -0.11", "O14 0.952 -1.748 3.096 -1.28 -0.05", "In15 -0.468 1.983 -2.956 +1.93 +0.05", "O16 -1.824 2.988 0.682 -1.28 -0.03", "In17 -3.326 1.980 -0.409 +1.93 +0.10", "O18 -4.533 0.575 -1.612 -1.28 +0.11"]}, "references": {"N_O(-1)": "One N lies on a 4-fold site of O, with 4 In at 2.09 to 2.16 Å.", "Ti_In(+1)": "One Ti lies on a 6-fold site of In, with 6 O at 1.94 to 2.16 Å. The site of In that holds Ti is of kind 2 of 2, which has 6 O at 2.13 to 2.23 Å in the perfect crystal."}, "primitive_cell_Å": ["5.0785 5.0785 5.0785", "5.0785 -5.0785 -5.0785", "-5.0785 5.0785 -5.0785"], "supercell_matrix": [[-1, 1, 0], [-1, -1, -2], [-1, -2, -1]], "nearest_image_Å": 14.4}, "run_times": ["r²SCAN relaxation in VASP, with core levels and a triplet's single point, 3 runs (160 atoms): 1,177 to 1,615 s each on 16 vCPUs (AMD EPYC, Intel Xeon).", "r²SCAN relaxation of the perfect cell in VASP, with core levels and Bader charges (160 atoms): 545 s on 16 vCPUs (AMD EPYC).", "r²SCAN single point in VASP, and its Bader charges in critic2, 4 runs (160 atoms): 348 to 965 s each on 16 vCPUs (AMD EPYC).", "r²SCAN single points without a core hole and with each, in VASP, from a semilocal warm-up, 5 runs (160 atoms): 1,473 to 3,095 s each on 16 vCPUs (AMD EPYC, Intel Xeon).", "HSE06 single point without a core hole, in VASP, from a semilocal warm-up, 4 runs (160 atoms): 1,427 to 2,934 s each on 16 vCPUs (AMD EPYC, Intel Xeon).", "HSE06 single point with a core hole, in VASP, from a semilocal warm-up, 8 runs (160 atoms): 1,408 to 24,396 s each on 16 vCPUs (AMD EPYC, Intel Xeon).", "PBEsol single points without a core hole and with each, in VASP, from a semilocal warm-up, 5 runs (160 atoms): 307 to 1,456 s each on 16 vCPUs (AMD EPYC).", "PBEsol single point without a core hole, in VASP, from a semilocal warm-up (160 atoms): 215 s on 16 vCPUs (AMD EPYC)."]}